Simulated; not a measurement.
{"formula": "Zr3Ga", "space_group": "Pm-3n", "property": "orbital make-up of the electronic states", "method": {"name": "r²SCAN, with Löwdin's projections of the states", "program": "our DFT code", "known_error": "In our tests on 61 crystals, our DFT code and VASP agreed within 0.05 eV on a centre and 1 point on a share nine times in ten, but another choice of orbitals often changes a share by 10 to 60% of itself, and typically moves a centre by 0.1 eV, or by 0.3 for an early metal's d and 0.7 for a metal's p."}, "notes": ["Our DFT code projects the states on free atoms' orbitals, made orthogonal by Löwdin's method, and our own script averages over energy, so counts and shares are approximate.", "A shell's centre is the mean energy of the middle 80% of its filled states, over all its element's atoms, and its marks are the means around their 10% and 90% points. Its count includes its share of the bonds, so a formally empty shell has one too.", "Energies are from the Fermi level, and states are counted down to −17 eV. A shell may have gaps between its marks, so its centre is a mean and needn't be a level. Weight in a distant band can pull a mark far out, and the centre too.", "Densities of states are of both spins, and are converged to about 5%, except beside narrow peaks and in dips. Those at the Fermi level are averaged over about 0.1 eV, so beside a steep edge they take in its tail.", "The rest of the states lies in shells that aren't named, such as most elements' outer s, or in no orbital, as between the atoms. Most metals' empty p shells aren't projected on, so their neighbours' counts and shares take in part of that weight."], "caution": "The crystal's structure or ground state is in some doubt; see the notes after the results.", "values": {"filled_shells": {"Zr 4d": {"electrons_per_atom": 3.1, "centre_eV": -1.53, "lower_mark_eV": -3.7, "upper_mark_eV": -0.4}, "Ga 4s": {"electrons_per_atom": 1.2, "centre_eV": -6.8, "lower_mark_eV": -7.4, "upper_mark_eV": -4.8}, "Ga 4p": {"electrons_per_atom": 2.5, "centre_eV": -2.32, "lower_mark_eV": -3.8, "upper_mark_eV": -1.0}}, "states_at_the_fermi_level_per_eV_per_atom": 0.99, "mean_states_per_eV_per_atom_in_ranges_from_the_fermi_level": {"−1.5 to 0 eV": 1.03, "−0.3 to 0 eV": 0.66, "0 to 0.3 eV": 1.28, "0 to 1.5 eV": 0.91}, "shares_at_the_fermi_level_percent": {"Zr 4d": 83, "Ga 4p": 8, "Ga 4s": 1, "the rest": 8}, "states_at_the_fermi_level_per_eV_per_atom_of_its_element": {"Zr 4d": 1.09, "Ga 4s": 0.036, "Ga 4p": 0.32}}, "structure": {"cell": {"a": 5.5}, "sites": [["Zr", "6c", 0.25, 0, 0.5], ["Ga", "2a", 0, 0, 0]], "relaxed_in": "r²SCAN", "starting_structure": "a calculated one from the Alexandria database"}, "ground_state": {"method": "r²SCAN", "program": "our DFT code", "energy_above_hull_meV_per_atom": 73, "magnetic_order": "ferromagnetic", "kind_of_order_is_decided_in_this_method": false}, "notes_on_the_results": {"notes": ["Within 1.5 eV of the Fermi level the density of states, per eV and atom and averaged over about 0.1 eV, is highest (1.71) at +0.65 eV. It stays above half of that from −0.03 to +0.83 eV. Within 1.5 eV of the Fermi level it is lowest (0.24) at +1.25 eV.", "The remaining notes are on the crystal's structure and ground state.", "Another structure of this formula, one from the Materials Project in space group Pm-3m, lies 26 meV per atom below the crystal.", "The magnetic order is undecided, since a rougher run with opposed spins, which are slight within the atomic spheres, ended near or below parallel spins and wasn't followed up. DFT often gives a metal weak moments that the real one lacks, so this one's may not be real."]}, "run_times": {"this_property": ["Our DFT code, r²SCAN single point with density of states (8 atoms, 7×7×7 k-mesh, 12×12×12 k-mesh for the density of states, spin-polarised): 19 s on 16 vCPUs (AMD EPYC)."]}}